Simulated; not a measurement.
{"formula": "CaBiSe2F", "space_group": "P4/nmm", "property": "relaxed structure and formation energy", "method": {"name": "r²SCAN+rVV10", "program": "dft", "known_error": "On layered crystals in our tests, it missed measured formation enthalpies by 0.08 eV per atom and volumes by 1.9% on average. Its competing phases and elements may have used one too. Put on one zero, their energies agreed within 0.13 meV per atom in nine of ten, but about one magnetic run in fifty ended in another state."}, "notes": ["A learned potential took the relaxation's first steps, and DFT finished it. No distortion of lower symmetry was looked for, except any that an order of spins or orbitals brings, so the crystal may be unstable against one.", "The values with spin–orbit coupling rest on a further run, with no atom moved. All the others leave it out. In our tests on four compounds of Pb, formation energies lay 0.12 eV per atom below measured enthalpies on average without the coupling, and 0.03 below with it.", "The hull is built from a list of measured and predicted phases of these elements, in the same method. Most of those were relaxed by a learned potential and then loosely by DFT, which in a few left the potential's cell as it was.", "Without spin–orbit coupling, which lowers free atoms of Tl, Pb, Bi and Po, the cohesive energy is too high.", "A label such as Se1 counts that element's sites, in the structure's order.", "The formation energy is relative to fcc Ca, rhombohedral Bi, trigonal Se and F₂ molecules.", "Our list of phases has no other structure of this formula, so none was compared.", "Its two gaps alone don't show whether spin–orbit coupling has inverted the bands.", "Without spin–orbit coupling, the gap in r²SCAN+rVV10 of a compound of Pb, Bi or Po can be far wider than the real one, as it is in PbTe and Bi₂Te₃.", "With spin–orbit coupling a gap in r²SCAN+rVV10 is usually too narrow, unless the bands are inverted, so it needn't be nearer the real one than the gap without."], "values": {"formation_energy_eV_per_atom": -1.926, "energy_above_hull_meV_per_atom": 48, "cohesive_energy_eV_per_atom": 4.14, "band_gap_eV": 0.84, "gap_is_direct": true, "least_direct_gap_eV": 0.84, "density_g_per_cm3": 6.03, "volume_Å3_per_atom": 23.48, "magnetic_order": "none", "formation_energy_with_spin_orbit_eV_per_atom": -1.878, "band_gap_with_spin_orbit_eV": 0.32, "least_direct_gap_with_spin_orbit_eV": 0.32, "dimensions_of_bonding": 2, "is_polar": false, "nearest_neighbours_Å": {"Ca–F": 2.38, "Bi–Se": 2.63}, "neighbours": {"Ca": "4 F at 2.38 Å and 4 Se at 3.13 Å [1 more Se at 3.81 Å]", "Bi": "6 Se (1 at 2.63, 4 at 2.91 and 1 at 3.48 Å)", "Se1": "5 Bi (4 at 2.91 and 1 at 3.48 Å)", "Se2": "1 Bi at 2.63 Å and 4 Ca at 3.13 Å", "F": "4 Ca at 2.38 Å"}, "shortest_distances_of_other_pairs_Å": {"Ca–Ca": 3.81}, "lowest_mixture_of_other_formulas": [{"formula": "Bi2Se3", "space_group": "R-3m", "share_of_atoms": 0.5, "formation_energy_eV_per_atom": -0.439, "structure_is_from": "the Materials Project"}, {"formula": "CaF2", "space_group": "Fm-3m", "share_of_atoms": 0.3, "formation_energy_eV_per_atom": -4.289, "structure_is_from": "the Materials Project"}, {"formula": "CaSe", "space_group": "Fm-3m", "share_of_atoms": 0.2, "formation_energy_eV_per_atom": -2.337, "structure_is_from": "the Materials Project"}], "energy_above_that_mixture_meV_per_atom": 48}, "structure": {"origin_choice": 2, "cell": {"a": 4.04, "c": 14.39}, "sites": [["Ca", "2c", 0.25, 0.25, 0.0877], ["Bi", "2c", 0.25, 0.25, 0.64], ["Se", "2c", 0.25, 0.25, 0.398], ["Se", "2c", 0.25, 0.25, 0.8228], ["F", "2a", 0.75, 0.25, 0]], "relaxed_in": "r²SCAN+rVV10", "before_relaxation": {"source": "a calculated one from the Alexandria database", "space_group": "P4/nmm", "origin_choice": 2, "cell": {"a": 4.074, "c": 14.749}, "sites": [["Ca", "2c", 0.25, 0.25, 0.0881], ["Bi", "2c", 0.25, 0.25, 0.6415], ["Se", "2c", 0.25, 0.25, 0.4004], ["Se", "2c", 0.25, 0.25, 0.822], ["F", "2a", 0.75, 0.25, 0]]}}, "notes_on_the_results": {"notes": ["Through its 4 Se and 4 F, Ca shares faces with 4 Ca, edges with 4 Ca, and corners with 4 Ca and 4 Bi. Through its 6 Se, Bi shares edges with 8 Bi, and corners with 4 Ca and 4 Bi (Bi–Se–Bi 158°).", "The strongest bonds, judged by their lengths, form layers, and the shortest contact between those is Bi–Se at 3.48 Å.", "No moments survive from a start with parallel spins.", "The band gap is direct, at a point near k = (0.46, 0, 0). The valence bands are as high at a point near k = (0.47, 0, 0.5), to within 0.01 eV. Here k is in the reciprocal axes of the conventional cell."]}, "run_times": {"relaxation_and_ground_state": ["The learned potential PET-MAD, first guess at the structure, which DFT may not use (10 atoms): 9 s on 4 vCPUs (Intel Xeon).", "r²SCAN+rVV10 single point, 2 runs (10 atoms): 10 s (50 k-points) and 12 s (36 k-points, spin-polarised) on 4 vCPUs (AMD EPYC).", "r²SCAN+rVV10 relaxation (10 atoms, 36 k-points, 6 steps): 15 s on 4 vCPUs (AMD EPYC).", "r²SCAN+rVV10 relaxation (10 atoms, 243 k-points, 2 steps): 8 s on 16 vCPUs (AMD EPYC).", "r²SCAN+rVV10 single point with band energies, 2 runs (10 atoms, 128 k-points): 10 s (bands at 53 k-points) and 11 s (bands at 80 k-points) on 16 vCPUs (AMD EPYC).", "r²SCAN+rVV10 single point with band energies, 4 runs (10 atoms, 128 k-points): from 15 s (bands at 6 k-points) to 17 s (bands at 24 k-points) on 4 vCPUs (AMD EPYC), summing to 66 s.", "r²SCAN+rVV10+SOC single point with band energies, 2 runs (10 atoms, 50 k-points): 13 s (bands at 12 k-points) and 14 s (with a search for the band edges over many further k-points) on 16 vCPUs (AMD EPYC).", "Together these used 22 vCPU-minutes."]}}